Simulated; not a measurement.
{"material": "Zr₂Si on InAlAs₂(001)", "family": "metallic compounds on III–V and II–VI semiconductors", "design": {"semiconductor": "InAlAs2", "face": "(001)", "contact": "Zr2Si"}, "name": "Zr₂Si on InAlAs₂(001)", "semiconductor": "InAlAs2", "semiconductor_face": "(001)", "contact": "Zr2Si", "contact_structure": "relaxed from COD 2310931", "contact_space_group": "I4/mcm", "spin": "none, so any magnetic order is left out", "terminating_element": null, "segregated_element": null, "method": "Periodic cells of alternating semiconductor and contact, each with two interfaces and its own orientation of the contact, which takes the strain. The learned potential PET-MAD chose each cell's endings and arrangement. Our DFT code then relaxed all but the semiconductor's middle in r²SCAN (PAW, 480 eV). A barrier joins r²SCAN's Fermi level to the bulk's HSE06 band edges through the electrostatic potential in that middle, with spin–orbit coupling in the valence edge. It and the interface energy are means of the cell's two interfaces. The interface energy is against the bulk semiconductor and the strained contact, whose strain energy is the learned potential's, at the chemical potentials given, which are in the middle of any range that is left free, and against the pure element for any added atoms. That with no reservoir has each cell at the potentials that favour it least, of those that the two crystals allow with the difference between the two mixed elements held as given. A relaxation has settled once its forces are under 0.12 eV/Å and the next step promises under 0.03 eV, or once they are under 0.35 eV/Å and two steps have gained under 0.03 eV.", "check_against_measurements": {"summary": "This method failed its comparison with measurements on such contacts. Against 47 published barriers of cleanly laid contacts on III–V crystals, nearly all pure metals and two on an antimony-covered face, it was 0.30 eV off (root mean square), and 0.19 eV too low on average. The difference between two contacts on one crystal was 0.22 eV off, which is worse than the 0.17 eV of predicting none, though the difference between two semiconductors under one metal did beat that. These compounds, the ordered alloys and interface energies are unchecked. So these values are this method's, and aren't known to be a real contact's.", "properties": {}}, "notes": ["with one cell, the barrier is that of the arrangement found, and another search could give a different one", "arsenic's chemical potential is against its layers as r²SCAN relaxed them, which lie much further apart than in grey arsenic", "every interface is clean and at 0 K; the search lets the outer 3 to 4 Å of each crystal mix, which for a reactive metal can take up most or all of the contact, as that may be only 11 Å thick", "the search is short and can miss the lowest arrangement, and the barriers have no image lowering or band bending", "the k-mesh is shifted to leave out the zone's centre, so states at a band's very edge aren't sampled; a negative barrier means that the Fermi level lies in the band, and its size is rough", "VASP supplied the band edges' small steps from the k-mesh to the true extrema, and the spin–orbit shift", "the two mixed elements' chemical potentials differ as the energies of formation of InAs and AlAs do, or as nearly as the contact allows", "InAlAs₂ is an ordered crystal, which stands for the alloy with equal parts"], "caution": "Some of these results are doubtful; see the notes after them.", "electron_barrier_eV": 0.4, "hole_barrier_eV": 0.96, "hse06_band_gap_eV": 1.36, "interface_energy_J_per_m2": 0.22, "interface_energy_with_no_reservoir_J_per_m2": 1.01, "values_are": "means over the cells", "cells_without_a_result": 0, "barrier_standard_error_eV": 0.14, "barrier_standard_error_is": "from the 0.14 eV by which such a contact's cells usually scatter", "chemical_potentials_against_the_elements_eV": {"In": -0.37, "Al": -0.85, "As": -0.37, "Zr": -0.63, "Si": -1.25}, "cells": [{"contact_face": "(001)", "contact_strains_percent": [-0.9, -0.9], "area_angstrom2": 86.3, "formula": "Al20As46In20Si20Zr50", "electron_barrier_eV": 0.4, "hole_barrier_eV": 0.96, "interface_energy_J_per_m2": 0.22, "k_mesh": [4, 4, 1], "largest_force_eV_per_angstrom": 0.08, "relaxation_settled": true, "thickest_mixed_layer_angstrom": 1.2, "contact_atoms": 70, "contact_atoms_over_3.6_angstrom_from_the_semiconductors": 49, "structure_from_the_learned_potential": {"lattice_angstrom": [[4.156, 8.311, 0.0], [-8.311, 4.156, 0.0], [-2.476, 3.991, 40.832]], "species": ["Zr", "Zr", "Zr", "Zr", "Zr", "Zr", "Zr", "Zr", "Si", "Si", "Si", "Si", "Zr", "Zr", "Zr", "Zr", "Zr", "Zr", "Zr", "Zr", "As", "As", "As", "As", "As", "Zr", "Zr", "In", "In", "In", "In", "As", "As", "As", "As", "As", "In", "Al", "Al", "Al", "Al", "Al", "As", "As", "As", "As", "As", "In", "In", "In", "In", "In", "As", "As", "As", "As", "As", "Al", "Al", "Al", "Al", "Al", "As", "As", "As", "As", "As", "In", "In", "In", "In", "In", "As", "As", "As", "As", "As", "Al", "Al", "Al", "Al", "Al", "As", "As", "As", "As", "As", "In", "In", "In", "In", "In", "As", "As", "As", "As", "As", "Al", "Al", "Al", "Al", "Al", "As", "As", "As", "As", "As", "As", "Zr", "Zr", "Zr", "Zr", "Zr", "Zr", "Zr", "Zr", "Si", "Si", "Si", "Si", "Zr", "Zr", "Zr", "Zr", "Zr", "Zr", "Zr", "Zr", "Si", "Si", "Si", "Si", "Zr", "Zr", "Zr", "Zr", "Zr", "Zr", "Zr", "Zr", "Si", "Si", "Si", "Si", "Zr", "Zr", "Zr", "Zr", "Zr", "Zr", "Zr", "Zr", "Si", "Si", "Si", "Si"], "cartesian_positions_angstrom": [[2.853, 8.189, -16.419], [-2.103, 8.731, -16.424], [-3.523, 2.636, -16.43], [-5.576, 8.853, -16.401], [0.145, 5.989, -16.406], [-6.133, 3.913, -16.397], [-3.363, 6.134, -16.393], [0.011, 2.476, -16.385], [-1.655, 4.323, -15.163], [0.377, 8.46, -15.15], [-3.813, 10.572, -14.996], [-5.831, 6.365, -15.051], [-1.379, 10.147, -13.865], [-2.058, 1.865, -13.857], [-4.096, 8.112, -13.77], [2.051, 6.764, -13.772], [-4.088, 4.593, -13.778], [-1.251, 6.748, -13.664], [-7.511, 4.701, -13.589], [0.756, 3.858, -13.63], [-1.702, 4.3, -12.458], [-5.815, 8.853, -11.777], [2.844, 8.654, -11.74], [-5.634, 3.638, -11.743], [-2.234, 8.397, -11.727], [0.134, 9.717, -11.354], [-3.882, 10.578, -11.422], [0.79, 6.651, -11.086], [-6.529, 6.248, -10.876], [-2.258, 5.995, -10.155], [-1.681, 2.778, -10.096], [-4.482, 6.201, -8.862], [-3.783, 1.994, -8.432], [-0.022, 6.212, -8.64], [-4.485, 10.435, -8.673], [0.279, 2.098, -8.577], [-1.99, 10.418, -9.234], [-4.16, 4.242, -7.288], [-4.238, 8.269, -7.384], [-0.032, 0.008, -7.266], [0.08, 4.142, -7.245], [0.004, 8.205, -7.168], [-6.238, 4.146, -5.928], [-6.2, 8.32, -5.887], [2.09, 8.299, -5.873], [-2.057, 4.187, -5.947], [-2.148, 8.297, -5.963], [-2.078, 10.389, -4.298], [-6.233, 6.233, -4.298], [2.078, 6.233, -4.298], [-2.078, 2.078, -4.298], [-2.078, 6.233, -4.298], [-4.156, 2.078, -2.695], [-4.156, 6.233, -2.695], [-4.156, 10.389, -2.695], [0.0, 2.078, -2.695], [0.0, 6.233, -2.695], [-4.156, 4.156, -1.348], [-4.156, 8.311, -1.348], [0.0, 0.0, -1.348], [0.0, 4.156, -1.348], [0.0, 8.311, -1.348], [-6.233, 4.156, 0.0], [-6.233, 8.311, 0.0], [2.078, 8.311, 0.0], [-2.078, 4.156, 0.0], [-2.078, 8.311, 0.0], [-2.078, 10.389, 1.603], [-6.233, 6.233, 1.603], [2.078, 6.233, 1.603], [-2.078, 2.078, 1.603], [-2.078, 6.233, 1.603], [-4.156, 2.078, 3.206], [-4.156, 6.233, 3.206], [-4.156, 10.389, 3.206], [0.0, 2.078, 3.206], [0.0, 6.233, 3.206], [-4.156, 4.156, 4.554], [-4.156, 8.311, 4.554], [0.0, 0.0, 4.554], [0.0, 4.156, 4.554], [0.0, 8.311, 4.554], [-6.234, 4.149, 5.941], [-6.231, 8.304, 5.902], [2.082, 8.296, 5.905], [-2.083, 4.16, 5.905], [-2.081, 8.306, 5.904], [-2.082, 2.072, 7.472], [-2.15, 6.238, 7.507], [2.144, 6.218, 7.506], [-6.288, 6.255, 7.522], [-2.03, 10.356, 7.525], [-0.002, 6.22, 9.001], [-0.059, 2.029, 9.142], [-4.101, 2.102, 9.146], [-4.227, 6.283, 9.159], [-4.09, 10.312, 9.16], [-0.125, 4.184, 10.354], [0.119, 8.254, 10.354], [-8.187, 4.086, 10.47], [-4.283, 4.198, 10.476], [-4.156, 8.296, 10.621], [-2.18, 4.878, 11.686], [2.173, 7.571, 11.688], [1.847, 4.048, 11.781], [-1.851, 8.392, 11.785], [-6.24, 4.137, 12.124], [-2.083, 2.065, 12.59], [-0.316, 3.848, 13.628], [0.301, 8.596, 13.631], [-0.295, 0.348, 13.696], [-3.874, 3.787, 13.7], [-2.43, 6.545, 13.75], [2.416, 5.895, 13.751], [-5.862, 6.514, 13.755], [-2.47, 10.083, 13.756], [-0.008, 6.222, 15.028], [-4.164, 8.297, 15.057], [-2.084, 2.065, 15.077], [-6.242, 4.143, 15.19], [-4.549, 2.312, 16.37], [0.379, 1.818, 16.376], [1.792, 7.919, 16.389], [-1.809, 4.524, 16.388], [1.686, 4.409, 16.412], [-1.7, 8.033, 16.415], [-3.925, 10.772, 16.415], [-4.403, 5.824, 16.417], [-0.008, 6.22, 17.734], [-6.242, 4.141, 17.725], [-4.164, 8.297, 17.729], [-2.087, 2.065, 17.754], [-2.468, 6.492, 19.076], [-0.389, 0.263, 19.07], [0.259, 8.681, 19.07], [-5.968, 6.601, 19.074], [-0.279, 3.759, 19.072], [-2.363, 9.994, 19.073], [2.453, 5.947, 19.078], [-3.784, 3.867, 19.074], [-4.161, 8.297, 20.406], [-2.088, 2.064, 20.411], [-0.009, 6.218, 20.408], [-6.245, 4.141, 20.413], [1.69, 4.42, 21.747], [-4.551, 2.334, 21.738], [-3.894, 10.757, 21.75], [-1.816, 4.527, 21.75], [-4.441, 5.837, 21.747], [1.791, 7.913, 21.748], [-1.701, 8.017, 21.757], [0.371, 1.792, 21.741], [-0.006, 6.213, 23.104], [-6.25, 4.134, 23.076], [-4.154, 8.299, 23.085], [-2.097, 2.068, 23.073]]}, "structure_relaxed_in_r2scan": {"lattice_angstrom": [[4.156, 8.311, 0.0], [-8.311, 4.156, 0.0], [-2.446, 3.977, 40.828]], "species": ["Zr", "Zr", "Zr", "Zr", "Zr", "Zr", "Zr", "Zr", "Si", "Si", "Si", "Si", "Zr", "Zr", "Zr", "Zr", "Zr", "Zr", "Zr", "Zr", "As", "As", "As", "As", "As", "Zr", "Zr", "In", "In", "In", "In", "As", "As", "As", "As", "As", "In", "Al", "Al", "Al", "Al", "Al", "As", "As", "As", "As", "As", "In", "In", "In", "In", "In", "As", "As", "As", "As", "As", "Al", "Al", "Al", "Al", "Al", "As", "As", "As", "As", "As", "In", "In", "In", "In", "In", "As", "As", "As", "As", "As", "Al", "Al", "Al", "Al", "Al", "As", "As", "As", "As", "As", "In", "In", "In", "In", "In", "As", "As", "As", "As", "As", "Al", "Al", "Al", "Al", "Al", "As", "As", "As", "As", "As", "As", "Zr", "Zr", "Zr", "Zr", "Zr", "Zr", "Zr", "Zr", "Si", "Si", "Si", "Si", "Zr", "Zr", "Zr", "Zr", "Zr", "Zr", "Zr", "Zr", "Si", "Si", "Si", "Si", "Zr", "Zr", "Zr", "Zr", "Zr", "Zr", "Zr", "Zr", "Si", "Si", "Si", "Si", "Zr", "Zr", "Zr", "Zr", "Zr", "Zr", "Zr", "Zr", "Si", "Si", "Si", "Si"], "cartesian_positions_angstrom": [[2.824, 8.207, -16.432], [-2.12, 8.744, -16.456], [-3.526, 2.646, -16.457], [-5.604, 8.862, -16.414], [0.122, 6.016, -16.424], [-6.147, 3.931, -16.428], [-3.39, 6.138, -16.425], [-0.003, 2.505, -16.402], [-1.681, 4.34, -15.176], [0.357, 8.486, -15.144], [-3.838, 10.597, -15.052], [-5.849, 6.371, -15.079], [-1.429, 10.173, -13.906], [-2.059, 1.891, -13.874], [-4.107, 8.13, -13.86], [2.056, 6.777, -13.798], [-4.126, 4.599, -13.823], [-1.29, 6.768, -13.684], [-7.573, 4.693, -13.658], [0.748, 3.892, -13.711], [-1.718, 4.314, -12.58], [-5.809, 8.847, -11.825], [2.843, 8.657, -11.749], [-5.675, 3.614, -11.775], [-2.299, 8.432, -11.796], [0.168, 9.65, -11.418], [-3.938, 10.595, -11.369], [0.751, 6.598, -11.117], [-6.649, 6.233, -10.937], [-2.254, 5.902, -10.086], [-1.762, 2.888, -10.046], [-4.506, 6.216, -8.826], [-3.759, 1.99, -8.381], [0.014, 6.224, -8.611], [-4.415, 10.422, -8.632], [0.233, 2.093, -8.579], [-1.927, 10.351, -9.299], [-4.141, 4.262, -7.279], [-4.208, 8.243, -7.363], [-0.0, 0.014, -7.259], [0.093, 4.142, -7.248], [0.018, 8.202, -7.149], [-6.219, 4.152, -5.909], [-6.188, 8.318, -5.874], [2.111, 8.298, -5.859], [-2.04, 4.181, -5.926], [-2.133, 8.298, -5.934], [-2.078, 10.389, -4.298], [-6.233, 6.233, -4.298], [2.078, 6.233, -4.298], [-2.078, 2.078, -4.298], [-2.078, 6.233, -4.298], [-4.156, 2.078, -2.695], [-4.156, 6.233, -2.695], [-4.156, 10.389, -2.695], [0.0, 2.078, -2.695], [0.0, 6.233, -2.695], [-4.156, 4.156, -1.348], [-4.156, 8.311, -1.348], [0.0, 0.0, -1.348], [0.0, 4.156, -1.348], [0.0, 8.311, -1.348], [-6.233, 4.156, 0.0], [-6.233, 8.311, 0.0], [2.078, 8.311, 0.0], [-2.078, 4.156, 0.0], [-2.078, 8.311, 0.0], [-2.078, 10.389, 1.603], [-6.233, 6.233, 1.603], [2.078, 6.233, 1.603], [-2.078, 2.078, 1.603], [-2.078, 6.233, 1.603], [-4.156, 2.078, 3.206], [-4.156, 6.233, 3.206], [-4.156, 10.389, 3.206], [0.0, 2.078, 3.206], [0.0, 6.233, 3.206], [-4.156, 4.156, 4.554], [-4.156, 8.311, 4.554], [0.0, 0.0, 4.554], [0.0, 4.156, 4.554], [0.0, 8.311, 4.554], [-6.234, 4.152, 5.928], [-6.234, 8.306, 5.896], [2.08, 8.305, 5.899], [-2.081, 4.155, 5.899], [-2.078, 8.31, 5.896], [-2.079, 2.074, 7.491], [-2.135, 6.236, 7.495], [2.133, 6.223, 7.495], [-6.294, 6.25, 7.525], [-2.018, 10.364, 7.524], [-0.002, 6.226, 9.0], [-0.056, 2.036, 9.155], [-4.103, 2.104, 9.156], [-4.216, 6.27, 9.123], [-4.097, 10.338, 9.122], [-0.106, 4.195, 10.381], [0.106, 8.255, 10.383], [-8.22, 4.087, 10.487], [-4.249, 4.208, 10.486], [-4.158, 8.304, 10.544], [-2.157, 4.891, 11.694], [2.156, 7.554, 11.691], [1.898, 4.068, 11.764], [-1.901, 8.378, 11.765], [-6.235, 4.146, 12.087], [-2.082, 2.066, 12.6], [-0.296, 3.82, 13.691], [0.291, 8.624, 13.684], [-0.317, 0.337, 13.716], [-3.844, 3.8, 13.714], [-2.403, 6.56, 13.793], [2.398, 5.886, 13.79], [-5.861, 6.538, 13.761], [-2.458, 10.064, 13.761], [-0.001, 6.223, 15.033], [-4.16, 8.3, 15.053], [-2.083, 2.067, 15.082], [-6.238, 4.145, 15.192], [-4.539, 2.317, 16.352], [0.373, 1.817, 16.353], [1.802, 7.911, 16.386], [-1.807, 4.535, 16.383], [1.694, 4.423, 16.392], [-1.701, 8.022, 16.391], [-3.9, 10.759, 16.396], [-4.416, 5.838, 16.398], [-0.003, 6.222, 17.735], [-6.24, 4.145, 17.712], [-4.158, 8.299, 17.738], [-2.084, 2.069, 17.746], [-2.466, 6.488, 19.071], [-0.393, 0.258, 19.064], [0.263, 8.684, 19.058], [-5.97, 6.607, 19.067], [-0.271, 3.76, 19.067], [-2.346, 9.993, 19.067], [2.461, 5.955, 19.069], [-3.778, 3.877, 19.063], [-4.153, 8.3, 20.384], [-2.089, 2.067, 20.398], [-0.001, 6.223, 20.393], [-6.238, 4.146, 20.401], [1.696, 4.419, 21.719], [-4.55, 2.336, 21.717], [-3.886, 10.76, 21.716], [-1.812, 4.533, 21.712], [-4.426, 5.838, 21.714], [1.803, 7.916, 21.713], [-1.692, 8.025, 21.724], [0.374, 1.801, 21.715], [0.003, 6.217, 23.062], [-6.242, 4.14, 23.057], [-4.142, 8.304, 23.042], [-2.096, 2.071, 23.042]]}}], "notes_on_the_results": {"notes": ["in cell 1 the two interfaces together are rich in the semiconductor's anions, as the search could choose among a face's endings and add atoms; a real contact with fewer to draw on could have another barrier", "the search could add or remove atoms at the chemical potentials given, as if from a reservoir, and the interface energy includes what that gained; had the two crystals been their only source, with pure elements left over or the alloy's proportions shifted, the same cells would give 1.01 J/m², or less if those elements reacted in turn", "along (001) this ordered alloy is a stack of pure planes, and the search tried only three of each face's four endings, so which parent compound's layer meets the contact, and a surplus of up to a plane, may come from that limit or from only a slight preference"]}, "run_times": ["structure search with the learned potential PET-MAD, 3 runs (156 to 172 atoms): 486 to 665 s each on 16 vCPUs (AMD EPYC, Intel Xeon).", "r²SCAN relaxation in our DFT code (156 atoms): 351 s on 16 vCPUs (Intel Xeon).", "r²SCAN single point in our DFT code (156 atoms): 418 s on 60 vCPUs (AMD EPYC)."]}